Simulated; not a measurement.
{"formula": "CeNi9In2", "space_group": "P4/mbm", "property": "relaxed structure and formation energy", "method": {"name": "r²SCAN", "program": "dft", "known_error": "On magnetic metals in our tests, it missed measured formation enthalpies by 0.08 eV per atom and volumes by 2% on average. Its competing phases and elements may have used any of our builds. Put on one zero, their energies agreed within 0.13 meV per atom in nine of ten, but about one magnetic run in fifty ended in another state."}, "notes": ["A learned potential took the relaxation's first steps, and DFT finished it. No distortion of lower symmetry was looked for, except any that an order of spins or orbitals brings, so the crystal may be unstable against one.", "The hull is built from a list of measured and predicted phases of these elements, in the same method. Most of those were relaxed by a learned potential and then loosely by DFT, which in a few left the potential's cell as it was.", "In our tests the cohesive energies of 22 transition metals missed by 0.4 eV per atom on average, and a compound carries its elements' errors in proportion.", "The states at the Fermi level are averaged over about 0.1 eV.", "A label such as Ni1 counts that element's sites, in the structure's order.", "The formation energy is relative to fcc Ce, ferromagnetic fcc Ni and tetragonal In.", "A real form can lie above another if it is made at high pressure or temperature. DFT can also misrank two forms, as r²SCAN puts rutile above anatase, and hcp Co above bcc.", "r²SCAN leaves the 4f electron of trivalent Ce at the Fermi level, which can make an insulator a metal. A partly filled 4f shell has several states in r²SCAN, and a calculation can end in one that is up to 0.1 eV per atom above the lowest.", "r²SCAN can give a metal moments that are too large, or that the real one lacks, and can choose the wrong order."], "caution": "Some of these results are doubtful; see the notes after them.", "values": {"formation_energy_eV_per_atom": -0.205, "energy_above_hull_meV_per_atom": 19, "cohesive_energy_eV_per_atom": 4.43, "band_gap_eV": 0.0, "states_at_fermi_level_per_eV_per_atom": 0.89, "unenhanced_sommerfeld_coefficient_mJ_per_K2_per_mol_of_atoms": 2.1, "density_g_per_cm3": 9.22, "volume_Å3_per_atom": 13.48, "magnetic_order": "antiferromagnetic", "kind_of_order_is_decided_in_this_method": true, "net_moment_μB_per_formula_unit": 0.0, "dimensions_of_bonding": 3, "is_polar": false, "nearest_neighbours_Å": {"Ni–Ni": 2.37, "Ni–In": 2.62, "Ce–Ni": 3.0}, "neighbours": {"Ce": "16 Ni (8 at 3.00 and 8 at 3.25 Å) and 4 In at 3.24 Å", "Ni1": "8 Ni (4 at 2.37 and 4 at 2.46 Å) and 4 In at 2.81 Å [icosahedron]", "Ni2": "8 Ni at 2.44 to 2.64 Å, 2 In at 2.83 Å and 2 Ce at 3.00 Å [distorted icosahedron]", "Ni3": "7 Ni at 2.37 to 2.50 Å, 3 In (1 at 2.62 and 2 at 2.77 Å) and 2 Ce at 3.25 Å [icosahedron]", "In": "12 Ni at 2.62 to 2.83 Å, 1 In at 2.85 Å and 2 Ce at 3.24 Å"}, "lowest_mixture_of_other_formulas": [{"formula": "CeNi5", "space_group": "P6/mmm", "share_of_atoms": 0.5, "formation_energy_eV_per_atom": -0.299, "structure_is_from": "the Materials Project"}, {"formula": "NiIn", "space_group": "P6/mmm", "share_of_atoms": 0.333, "formation_energy_eV_per_atom": -0.222, "structure_is_from": "the Materials Project"}, {"formula": "Ni", "share_of_atoms": 0.167}], "energy_above_that_mixture_meV_per_atom": 19}, "measured": ["Measurements find no magnetic order, at low temperatures (quoted by Kurleto et al., arXiv:1504.02415, 2015).", "The measured Sommerfeld coefficient is 72 mJ/K² per mole of formula units, from the heat capacity, on a polycrystal (quoted by Kurleto et al., arXiv:1504.02415, 2015).", "Measured: Sommerfeld coefficient 6 mJ/(K² mol of atoms) (from the heat capacity, on a polycrystal)."], "structure": {"cell": {"a": 8.172, "c": 4.846}, "sites": [["Ce", "2a", 0, 0, 0], ["Ni", "2c", 0, 0.5, 0.5], ["Ni", "8j", 0.065, 0.2062, 0.5], ["Ni", "8k", 0.1765, 0.6765, 0.2526], ["In", "4g", 0.3765, 0.8765, 0]], "relaxed_in": "r²SCAN", "before_relaxation": {"source": "a calculated one from the Materials Project", "space_group": "P4/mbm", "cell": {"a": 8.273, "c": 4.831}, "sites": [["Ce", "2a", 0, 0, 0], ["Ni", "2c", 0, 0.5, 0.5], ["Ni", "8j", 0.0643, 0.2049, 0.5], ["Ni", "8k", 0.1761, 0.6761, 0.2458], ["In", "4g", 0.3765, 0.8765, 0]]}}, "notes_on_the_results": {"notes": ["Another structure of this formula, one from Alexandria in space group R-3m, lies 6 meV per atom below the crystal. That structure has a formation energy of −0.211 eV per atom and 13.4 Å³ per atom, and is listed with 12 atoms in its primitive cell. On its own mesh of k-points, that structure's gap is zero in r²SCAN.", "The relaxed crystal is itself among the listed phases, one from the Materials Project, and the Materials Project or the COD lists a sample in its space group."]}, "run_times": {"relaxation_and_ground_state": ["r²SCAN single point (24 atoms, 45 k-points, spin-polarised): 82 s on 4 vCPUs (AMD EPYC).", "r²SCAN single point, 6 runs (24 atoms, 128 k-points, spin-polarised, light settings): 3.5 to 11 min each on 16 vCPUs, summing to 36 min.", "r²SCAN single point, 7 runs (24 atoms, 128 k-points, spin-polarised, light settings): 9.8 to 21 min each on 32 vCPUs (Intel Xeon), summing to 1.9 h.", "r²SCAN relaxation, 2 runs (spin-polarised, 5 steps): 43 s (24 atoms, 128 k-points) and 2.0 min (48 atoms, 150 k-points) on 16 vCPUs (AMD EPYC).", "r²SCAN single point (24 atoms, 128 k-points, light settings): 39 s on 4 vCPUs (Intel Xeon).", "r²SCAN single point, 74 runs (spin-polarised): from 13 s to 3.0 min (both of those: 24 atoms, 128 k-points, light settings) on 16 vCPUs, summing to 56 min.", "r²SCAN single point, with its SCF unconverged, 3 runs (24 atoms, 128 k-points, spin-polarised, light settings): 12 to 32 min each on 16 vCPUs, summing to 60 min.", "r²SCAN single point with band energies (48 atoms, 150 k-points, bands at 58 k-points, spin-polarised): 2.1 min on 16 vCPUs (AMD EPYC).", "Together these used 103 vCPU-hours."]}}